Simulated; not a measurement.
{"formula": "NiF3", "space_group": "R-3", "property": "surface energy and band edges", "of": {"face": "(0 0 0 1)", "terminations": ["Ni, with 3 F at 1.13 Å beneath it as cut", "3 F, with Ni at 1.03 Å beneath it as cut"]}, "method": {"name": "r²SCAN+U (U = 2.4 eV on Ni) on a slab", "program": "dft"}, "notes": ["The cut breaks 15.2 Ni–F (1.97 Å) bonds per nm², for the two new faces together.", "The slab's two sides differ, so its energy and stress are their means, and any pair of numbers is in the order of the terminations.", "With a U, the d or f electrons at a face may have several states, and no other was sought.", "The slab is bare and stoichiometric. A learned potential (PET-OMat) chose its cut.", "The remaining notes are on the crystal's structure and ground state.", "In our tests on five chlorides and bromides, the gap in r²SCAN with a U was up to 1.5 eV too narrow. We have tested no fluoride, whose gap may be several eV too narrow.", "r²SCAN+U can choose the wrong magnetic order, or give one to a crystal that really has none."], "caution": "Some of these results are doubtful; see the notes after them.", "values": {"mean_surface_energy_J_per_m2": null, "ionisation_energy_eV": null, "electron_affinity_eV": null}, "structure": {"cell": {"a": 4.781, "c": 12.999}, "sites": [["Ni", "3a", 0, 0, 0], ["Ni", "3b", 0, 0, 0.5], ["F", "18f", 0.0211, 0.3692, 0.2462]], "relaxed_in": "r²SCAN+U (U = 2.4 eV on Ni)", "starting_structure": "a calculated one from the Materials Project", "slab": {"atoms": 40, "thickness_A": 21.7, "surface_cell": {"a": 4.78, "b": 4.78, "gamma": 120.0}}}, "ground_state": {"method": "r²SCAN+U", "program": "dft", "energy_above_hull_meV_per_atom": 0, "magnetic_order": "ferromagnetic"}, "notes_on_the_results": {"notes": ["As cut, the slab has an electric field inside, from a polar cut or from charge that passes between its sides, and it wasn't relaxed. Another termination of this face needn't have one. Such a field tilts a slab's levels, and makes its energy depend on its thickness. So its figures are unreliable, and none is given as a value."], "on_the_method": {"known_error": "None applies, since it gives no value."}}, "run_times": {"this_property": ["The learned potential PET-OMat, first guess at the structure, which DFT may not use (8 atoms): 10 s on 4 vCPUs (AMD EPYC).", "The learned potential PET-OMat, screening and relaxations of candidate slabs, 3 runs (at most 96 atoms): from 87 s (1 face) to 6.8 min (14 faces) on 16 vCPUs (AMD EPYC), summing to 10 min.", "r²SCAN+U relaxation in a fixed cell, 11 runs (spin-polarised, cell with vacuum): from 22 s (24 atoms, 16 k-points, 7 steps) to 6.3 min (80 atoms, 40 k-points, 6 steps) on 16 vCPUs, summing to 28 min.", "r²SCAN+U single point, 24 runs (spin-polarised): from 15 s (24 atoms, 20 k-points, cell with vacuum) to 19 min (40 atoms, 132 k-points, cell with vacuum) on 16 vCPUs (AMD EPYC), summing to 52 min.", "r²SCAN+U single point, 5 runs (spin-polarised): from 17 s (8 atoms, 140 k-points) to 36 s (8 atoms, 324 k-points) on 4 vCPUs (AMD EPYC), summing to 2.1 min.", "r²SCAN+U single point with band energies, 4 runs (spin-polarised, cell with vacuum): from 71 s (40 atoms, 20 k-points, bands at 38 k-points) to 4.2 min (80 atoms, 24 k-points, bands at 29 k-points) on 16 vCPUs (AMD EPYC), summing to 12 min.", "r²SCAN+U single point with band energies (8 atoms, 98 k-points, bands at 1 k-point, spin-polarised): 9 s on 4 vCPUs (AMD EPYC).", "HSE06 single point with band energies (8 atoms, 98 k-points, bands at 4 k-points, spin-polarised): 23 s on 16 vCPUs (AMD EPYC).", "HSE06 single point, 5 runs (spin-polarised, cell with vacuum): from 9.1 min (24 atoms, 9 k-points) to 4.2 h (48 atoms, 15 k-points) on 16 vCPUs (AMD EPYC), summing to 6.9 h.", "Together these used 138 vCPU-hours.", "These runs were for 7 cuts of its faces together."]}}